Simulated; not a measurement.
{"formula": "CsYSnI6", "space_group": "P312", "property": "effective masses", "method": {"name": "r²SCAN+rVV10 without spin–orbit coupling or phonons, as the bare bands' conductivity masses, averaged over each edge's carriers at 300 K", "program": "The DFT code and BoltzTraP2 26.3.1"}, "notes": ["A carrier's mass is the harmonic mean over directions.", "The distance to the next band is the least at one k-point, among the states within 0.1 eV of the edge.", "Spin–orbit coupling on its heavy atoms can change the masses markedly.", "Coordinates of k are in the reciprocal axes of the conventional cell.", "The remaining notes are on the crystal's structure and ground state.", "The gap of a halide in r²SCAN+rVV10 is typically 25 to 35% too narrow, by our tests.", "With spin–orbit coupling a gap in r²SCAN+rVV10 is usually too narrow, so it needn't be nearer the real one than the gap without."], "caution": "Some of these results are doubtful; see the notes after them.", "structure": {"cell": {"a": 8.068, "c": 7.876}, "sites": [["Cs", "1a", 0, 0, 0], ["Y", "1d", "1/3", "2/3", 0.5], ["Sn", "1f", "2/3", "1/3", 0.5], ["I", "6l", 0.0121, 0.3879, 0.2709]], "relaxed_in": "r²SCAN+rVV10", "starting_structure": "a calculated one from the Alexandria database"}, "values": {"electron_mass_mₑ": 3.2, "electron_masses_by_direction_mₑ": {"in the ab plane": 2.2, "along c": 24}, "electron_density_of_states_mass_mₑ": 4.3, "effective_density_of_conduction_states_at_300_K_per_cm3": 2.2e+20, "conduction_bottom_at": "near k = (0.66, −0.32, 0.31)", "distance_to_the_next_conduction_band_eV": 0.11, "hole_mass_mₑ": 3.8, "hole_masses_by_direction_mₑ": {"in the ab plane": 3.3, "along c": 5.2}, "hole_density_of_states_mass_mₑ": 4.2, "effective_density_of_valence_states_at_300_K_per_cm3": 2.1e+20, "valence_top_at": "near k = (0.66, −0.32, 0.31)", "distance_to_the_next_valence_band_eV": 0.78}, "ground_state": {"method": "r²SCAN+rVV10", "program": "dft", "energy_above_hull_meV_per_atom": 44, "magnetic_order": "none"}, "notes_on_the_results": {"on_the_method": {"known_error": "We have no test on bands as narrow as its electrons' and holes', whose masses depend strongly on the functional, and whose real carriers often hop as small polarons."}}, "run_times": {"this_property": ["r²SCAN+rVV10 single point with band energies, 3 runs (9 atoms, 3×3×3 k-mesh): from 12 s (bands at 1 k-point) to 24 s (bands at 10 k-points) on 4 vCPUs (Intel Xeon), summing to 60 s.", "r²SCAN+rVV10 single point with band energies, 3 runs (9 atoms, 3×3×3 k-mesh): from 33 s (bands at 119 k-points) to 62 s (bands at 320 k-points) on 16 vCPUs (Intel Xeon), summing to 2.4 min.", "BoltzTraP2, band interpolation and Boltzmann transport (9 atoms, 4 bands, 125 irreducible k-points): 3 s on 4 vCPUs (Intel Xeon).", "Together these used 43 vCPU-minutes."]}}